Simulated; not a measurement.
{"formula": "MgNiPt2", "space_group": "P4/mmm", "property": "orbital make-up of the electronic states", "method": {"name": "r²SCAN, with Löwdin's projections of the states", "program": "our DFT code", "known_error": "In our tests on 61 crystals, our DFT code and VASP agreed within 0.05 eV on a centre and 1 point on a share nine times in ten, but another choice of orbitals often changes a share by 10 to 60% of itself, and typically moves a centre by 0.1 eV, or by 0.3 for an early metal's d and 0.7 for a metal's p."}, "notes": ["Our DFT code projects the states on free atoms' orbitals, made orthogonal by Löwdin's method, and our own script averages over energy, so counts and shares are approximate.", "A shell's centre is the mean energy of the middle 80% of its filled states, over all its element's atoms, and its marks are the means around their 10% and 90% points. Its count includes its share of the bonds, so a formally empty shell has one too.", "Energies are from the Fermi level, and states are counted down to −12 eV. A shell may have gaps between its marks, so its centre is a mean and needn't be a level. Weight in a distant band can pull a mark far out, and the centre too.", "Densities of states are of both spins, and are converged to about 5%, except beside narrow peaks and in dips. Those at the Fermi level are averaged over about 0.1 eV, so beside a steep edge they take in its tail.", "The rest of the states lies in shells that aren't named, such as most elements' outer s, or in no orbital, as between the atoms. Most metals' empty p shells aren't projected on, so their neighbours' counts and shares take in part of that weight.", "These states are calculated without spin–orbit coupling, which would split Pt 5d.", "The remaining notes are on the crystal's structure and ground state.", "r²SCAN can give a metal moments that are too large, or that the real one lacks, and can choose the wrong order."], "values": {"filled_shells": {"Ni 3d": {"electrons_per_atom": 8.7, "centre_eV": -1.9, "lower_mark_eV": -4.2, "upper_mark_eV": -0.6}, "Pt 5d": {"electrons_per_atom": 9.3, "centre_eV": -3.44, "lower_mark_eV": -5.3, "upper_mark_eV": -1.2}}, "states_at_the_fermi_level_per_eV_per_atom": 0.51, "mean_states_per_eV_per_atom_in_ranges_from_the_fermi_level": {"−1.5 to 0 eV": 1.23, "−0.3 to 0 eV": 0.57, "0 to 0.3 eV": 0.64, "0 to 1.5 eV": 0.43}, "shares_at_the_fermi_level_percent": {"Ni 3d": 56, "Pt 5d": 29, "the rest": 16}, "states_at_the_fermi_level_per_eV_per_atom_of_its_element": {"Ni 3d": 1.13, "Pt 5d": 0.29}}, "structure": {"cell": {"a": 4.316, "c": 3.017}, "sites": [["Mg", "1a", 0, 0, 0], ["Ni", "1c", 0.5, 0.5, 0], ["Pt", "2e", 0, 0.5, 0.5]], "relaxed_in": "r²SCAN", "starting_structure": "a calculated one from the Alexandria database"}, "ground_state": {"method": "r²SCAN", "program": "our DFT code", "energy_above_hull_meV_per_atom": 72, "magnetic_order": "antiferromagnetic"}, "repeats": [{"of": "the analysis of the shells", "report": ["Our own script projected VASP's r²SCAN states of our DFT code's structure on free atoms' orbitals, made orthogonal by Löwdin's method, so counts and shares are approximate.", "Filled states per atom, of the shells that this analysis covers, with their centre, and in brackets their mean energies around the 10% and the 90% mark: Ni 3d, 8.7 electrons at −1.92 eV (−4.23 to −0.63); Pt 5d, 9.3 electrons at −3.45 eV (−5.31 to −1.26).", "Energies are from the Fermi level, and states are counted down to −12 eV. A shell may have gaps between its marks, and a little weight in a distant band can pull either one far out."]}, {"of": "the analysis of the Fermi level", "report": ["Our own script projected VASP's r²SCAN states of our DFT code's structure on free atoms' orbitals, made orthogonal by Löwdin's method, so counts and shares are approximate.", "States at the Fermi level, per eV and per atom of each element: Ni 3d 1.082 and Pt 5d 0.281. So the states there are 55% Ni 3d, 29% Pt 5d and 16% in other orbitals.", "All the states, of both spins, per eV and atom: 0.489 at the Fermi level. Below it they average 0.563 over 0.3 eV and 1.214 over 1.5 eV, and above it 0.632 and 0.431.", "Within 1.5 eV of the Fermi level, and averaged over about 0.1 eV, that density is highest (2.02) at −1.35 eV, and stays above half of that from −1.93 to −0.73 eV, which reaches beyond those 1.5 eV. It is lowest (0.26) at the upper end of that range."]}], "notes_on_the_results": {"notes": ["Within 1.5 eV of the Fermi level the density of states, per eV and atom and averaged over about 0.1 eV, is highest (2.02) at −1.35 eV. It stays above half of that from −1.93 to −0.73 eV, which reaches beyond those 1.5 eV. Within 1.5 eV of the Fermi level it is lowest (0.26) at the upper end of that range."]}, "run_times": {"this_property": ["Our DFT code, r²SCAN single point with density of states (8 atoms, 432 k-points, 2,662-point k-mesh for the density of states, spin-polarised): 48 s on 16 vCPUs (Intel Xeon)."]}}